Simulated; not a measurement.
{"formula": "NdTa3O9", "space_group": "P2_1/m", "property": "Bader charges", "method": {"name": "r²SCAN, with Bader's analysis of the density", "program": "our DFT code", "known_error": "In our tests on ten compounds of lanthanides with 4f in the core, our DFT code's charge on the lanthanide was 0.03 to 0.08 e higher than VASP's, and no other element's differed by more."}, "notes": ["Sites are numbered by element in the order of the structure's list, and are given only where an element's atoms differ by 0.05 e or more.", "A Bader charge is not an oxidation state: in a salt it's usually smaller, and in an alloy it also counts how the atoms share the space.", "Our own script averages the atoms' charges, and gives any maximum of the density on a bond between two like atoms of a non-metal or metalloid to those atoms.", "The values leave out spin–orbit coupling.", "The remaining notes are on the crystal's structure and ground state.", "Nd is calculated as trivalent, with its 4f electrons held in the core, so their moment and levels are left out. Its PAW file is pslibrary's, regenerated with an added f projector that was set by agreement with VASP.", "The gap in r²SCAN is usually too narrow, but the 4f levels that are left out, above all Pr's and Tb's, can really lie inside a wide gap, and make the real one narrower still.", "The ground state's values with spin–orbit coupling are our DFT code's without it, plus the changes that VASP finds in r²SCAN, since our DFT code can't add it with our PAW files that hold 4f electrons in the core."], "caution": "The crystal's structure or ground state is in some doubt; see the notes after the results.", "values": {"mean_charges_e": {"Nd": 2.29, "Ta": 3.05, "O": -1.27}, "charges_of_unlike_sites_e": {"Ta1": 3.09, "Ta2": 3.02, "O1": -1.21, "O2": -1.28, "O3": -1.3, "O4": -1.28, "O5": -1.35, "O6": -1.18}, "mean_basin_volumes_Å3": {"Nd": 16.1, "Ta": 9.1, "O": 13.8}}, "structure": {"cell": {"a": 5.404, "b": 7.546, "c": 8.217, "beta": 92.43}, "sites": [["Nd", "2e", 0.0333, 0.25, 0.4341], ["Ta", "2a", 0, 0, 0], ["Ta", "4f", 0.4739, 0.0073, 0.6992], ["O", "2e", 0.0866, 0.25, 0.9842], ["O", "2e", 0.3523, 0.25, 0.6608], ["O", "2e", 0.441, 0.25, 0.3116], ["O", "4f", 0.1544, 0.5558, 0.7869], ["O", "4f", 0.2662, 0.5377, 0.467], ["O", "4f", 0.3179, 0.5495, 0.1217]], "relaxed_in": "r²SCAN", "starting_structure": "a measured one from the Crystallography Open Database"}, "ground_state": {"method": "r²SCAN", "program": "our DFT code", "energy_above_hull_meV_per_atom": 0, "magnetic_order_without_4f_moments": "none"}, "notes_on_the_results": {"notes": ["The remaining notes are on the crystal's structure and ground state.", "Learned potentials relaxed some other structures of this formula and put them higher, and DFT didn't calculate them, so one may still be lower."]}, "run_times": {"this_property": ["Our DFT code, r²SCAN single point with Bader charges (26 atoms, 112 k-points): 19 s on 16 vCPUs (AMD EPYC)."]}}